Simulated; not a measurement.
{"formula": "YPtGa5", "space_group": "P4/mmm", "property": "electric field gradients and quadrupole couplings", "method": {"name": "r²SCAN", "program": "dft", "known_error": "These runs use's own PAW data, which differ from the ground state's."}, "notes": ["The gradients are for atoms at rest. Vzz is the tensor's principal value of largest size. A coupling is the size of eQVzz/h, for the isotope's tabulated quadrupole moment Q (Stone, IAEA, INDC(NDS)-0833, 2021). A site's number counts its element's sites in the structure's order.", "Spin–orbit coupling is left out, which can move the gradients at and beside Pt. In our tests it moved some heavy elements' by next to nothing, and Bi's in Bi₂Se₃ by over half.", "We haven't compared a gradient at Pt with measurement, so the known error doesn't cover it."], "caution": "Some of these results are doubtful; see the notes after them.", "structure": {"cell": {"a": 4.348, "c": 6.816}, "sites": [["Y", "1a", 0, 0, 0], ["Pt", "1b", 0, 0, 0.5], ["Ga", "1c", 0.5, 0.5, 0], ["Ga", "4i", 0, 0.5, 0.2976]], "relaxed_in": "r²SCAN", "starting_structure": "a calculated one from the Alexandria database"}, "values": {"sites": {"Y": {"Vzz_1e21_V_per_m2": -0.61, "asymmetry": 0.0}, "Pt": {"Vzz_1e21_V_per_m2": 2.22, "asymmetry": 0.0, "Vzz_axis": "along c"}, "Ga1": {"Vzz_1e21_V_per_m2": 3.75, "asymmetry": 0.0, "isotope": "69Ga", "quadrupole_coupling_size_MHz": 15.5, "highest_NQR_line_MHz": 7.76}, "Ga2": {"Vzz_1e21_V_per_m2": 12.5, "asymmetry": 0.26, "isotope": "69Ga", "quadrupole_coupling_size_MHz": 51.5, "highest_NQR_line_MHz": 26.0}}}, "ground_state": {"method": "r²SCAN", "program": "dft", "energy_above_hull_meV_per_atom": 25, "magnetic_order": "none"}, "notes_on_the_results": {"notes": ["By Löwdin's projections in the DFT code, Pt's d orbitals hold 8.93 electrons, and dxy + dx²−y² − (dxz + dyz)/2 − dz² is −0.04, with z along the axis of Vzz. These counts move charge from anions to cations, so they compare only between sites with like neighbours, and to about 0.03 electron. A positive imbalance makes Vzz more positive, but uneven p orbitals, which aren't counted, often outweigh it.", "The gradient at Pt is what is left of large parts that cancel.", "At Y, Ga1 and Ga2, a coarser mesh of k-points may change the gradient by up to a quarter, or by 0.04 × 10²¹ V/m² where it is small."]}, "run_times": {"this_property": ["r²SCAN single point with electric field gradients (7 atoms, 3,072 k-points): 31 s on 4 vCPUs (Intel Xeon).", "r²SCAN single point with electric field gradients on a coarser k-mesh as a check (7 atoms, 1,440 k-points): 17 s on 4 vCPUs (Intel Xeon).", "r²SCAN single point (7 atoms, 640 k-points): 20 s on 4 vCPUs (AMD EPYC).", "Together these used 4.5 vCPU-minutes."]}}